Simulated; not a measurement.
{"formula": "Re", "space_group": "P6_3/mmc", "property": "sound speeds, the Debye temperature, and rough estimates of the thermal conductivity", "method": {"name": "Christoffel's equation for sound, starting from the crystal as relaxed in revTPSS", "program": "VASP 6.6.1", "run_in": "revTPSS", "by_quantity": ["Debye temperature, longitudinal speed of sound, transverse speed of sound: revTPSS, from the elastic constants"], "in_general": "The elastic constants, from strained cells in the ground state's own method, give the speeds and the Debye temperature. Cahill's model gives the conductivity of a glass, and Slack's formula a rough one for the crystal, with no scattering calculated and the anharmonicity guessed from Poisson's ratio. In our test on 51 measured crystals, with r²SCAN's elastic constants, Slack's was typically off by a factor of 2.6, either way. The ground state's own program gives the stresses. Our own scripts fit the elastic constants to them, and apply the published formulas."}, "structure": {"cell": {"a": 2.747, "c": 4.438}, "sites": [["Re", "2c", "1/3", "2/3", 0.25]], "relaxed_in": "revTPSS", "starting_structure": "a measured one from the Crystallography Open Database"}, "values": {"longitudinal_sound_speed_of_a_polycrystal_in_km/s": 5.58, "shear_sound_speed_of_a_polycrystal_in_km/s": 3.03, "Debye_mean_of_the_sound_speeds_in_km/s": 3.38, "highest_sound_speed_in_any_direction_in_km/s": 5.89, "lowest_sound_speed_in_any_direction_in_km/s": 2.9, "acoustic_impedance_of_a_polycrystal_in_MRayl": 118.9, "Debye_temperature_from_the_elastic_constants_in_K": 412, "least_lattice_thermal_conductivity_at_300_K_by_Cahill's_model_in_W/(m_K)": 0.96, "lattice_thermal_conductivity_at_300_K_by_Slack's_formula_in_W/(m_K)": null}, "notes_on_the_results": {"notes": ["Sound, from the elastic constants by VASP's revTPSS: in a polycrystal 5.58 km/s lengthwise and 3.03 in shear, from a bulk modulus of 401 GPa, a shear modulus of 196 GPa and a density of 21.32 g/cm³. Its acoustic impedance is 118.9 MRayl.", "The three waves' speeds in km/s are 5.62, 2.97 and 2.90 along a; 5.89, 2.90 and 2.90 along c. Over all directions they range from 2.90 to 5.89.", "Debye temperature: 412 K, from a mean speed of 3.38 km/s, which is over the single crystal's directions and weights the slowest waves most.", "Cahill's model gives 0.96 W/(m K) at 300 K for the conductivity that its lattice would have as a glass, which is roughly the least that it could have.", "In revTPSS it is a metal, whose electrons carry and scatter heat, so Slack's estimate is left out."]}, "run_times": {"this_calculation": ["The learned potential PET-OMat, finite-difference Hessian to precondition DFT's relaxation, 4 runs (2 atoms): 1 to 10 s each on 4 vCPUs (AMD EPYC), summing to 21 s.", "VASP, revTPSS relaxation in a fixed cell for the elastic constants, 2 runs (2 atoms, 17,100 k-points, 1 step): 70 to 92 s each on 16 vCPUs (AMD EPYC).", "VASP, revTPSS relaxation in a fixed cell for the elastic constants, 2 runs (2 atoms, 17,100 k-points): 8.9 min (3 steps) and 11 min (4 steps) on 32 vCPUs (AMD EPYC).", "Together these used 11 vCPU-hours."]}}